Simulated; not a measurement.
{"step": "AlH3* → AlH2* + H*", "face": "Al₃Sc(111)", "about": "Part of a network of reactions for the thermal atomic layer deposition of Al3Sc on itself. The slab was cut from the crystal at rev-vdW-DF2's lattice (a = 4.094 Å), and is 7.3 Å thick, with its lowest 50% of atoms held and Al and Sc outermost. In rev-vdW-DF2 it had the lowest surface energy of 9 endings of 5 low-index faces that aren't polar, each in its smallest cell, at chemical potentials midway between those of the film's equilibria with its two neighbouring solids. In rev-vdW-DF2's tests of this slab with Cl, CO and an adatom, a finer k-mesh than the energies' moved an energy of adsorption by up to 0.03 eV (2.3%), a wider cell (where the site was the same) by 0.04 eV (2.8%), and more held layers by 0.11 eV (7.6%), where the percentages are of those energies' mean size.", "method": "Plane-wave PAW DFT in our DFT code. rev-vdW-DF2 made the structures and vibrations, from starts that learned potentials proposed, and r²SCAN+rVV10, optB88-vdW and RPBE are single points on those structures. optB88-vdW is close kin to rev-vdW-DF2, so their agreement shows little, and RPBE has no dispersion, so it binds large fragments too weakly. A star marks what is adsorbed. Each fragment is alone in its cell on a clean face, where a film that grows is crowded and rough. Energies are electronic, with no zero-point energy unless they say so. The slab is Al48Sc16, with its lowest 32 atoms held, in a cell of 1.16 nm² by 25 Å, with a dipole correction. Its k-mesh is 2×2 shifted for structures and 3×3 shifted for energies, which are extrapolated from a Gaussian smearing of 0.2 eV. Each energy had a search for lower electronic states. rev-vdW-DF2's also tested for a magnet, and the other methods have spin only where it found one. Wavenumbers are with the slab held still, so by the reduced mass the stretch of a bond to one of its atoms is too low, by up to about half where that atom is much the lighter. Reactants and products are each at their lowest found, and apart, from runs that aren't among those timed here. Free molecules and solids were relaxed in rev-vdW-DF2 too, in cells and meshes of their own, and each method has one cutoff for them and the slab. Atoms count as bonded within 1.22 times the sum of their covalent radii plus 0.1 Å, and hollows of different stacking aren't told apart.", "search": "The learned potential PET-MAD began 18 scans and 40 guesses with the bonds half made, and refined the lowest, which it also tried at 24 other places. Another learned potential climbed from 32 copies of the lowest tops. DFT tried 4 of the lowest paths, and a lower one may exist. Moves between sites and conformers are taken to be faster than the step. One calculator jumped between all these structures, which is the likely cause of any warning on its trajectory's energy.", "known_errors": ["Against 15 barriers of small molecules on Ru, Rh, Ir and NiAl, derived from measurements (three are those of functionals that match molecular beams, one of them RPBE), the mean absolute error was 0.41 eV (46% of the mean size) in rev-vdW-DF2, 0.50 (55%) in r²SCAN+rVV10, 0.35 (39%) in optB88-vdW and 0.16 (18%) in RPBE. On average rev-vdW-DF2 put the 7 from the gas 0.56 eV (77%) too low, the 5 splittings on the surface 0.29 eV (31%) too low and the 3 recombinations 0.28 eV (22%) too high. In rev-vdW-DF2, 29 differences between them of over 0.2 eV (0.87 on average) were 58% off, and 86% had the right sign. So rev-vdW-DF2 missed our pass mark (0.2 eV and 25%, with differences under 50% off and 85% right in sign). RPBE met it. Trends between faces are barely tested. No measured case had a halogen, a precursor or a large ligand, or was on Mo or a silicide.", "In all 26 whole reactions that were checked against tabulated enthalpies (of metal halides, carbonyls and RuO₄), all four methods put the way from the gaseous precursor to the film too far uphill, by a mean 1.6 to 1.9 eV a molecule (47% to 57% of the mean size). Their spread doesn't show this error, and how it's shared among the steps is unknown.", "A random 162 steps were searched again on PET-MAD alone, about three times as hard and from another seed. In rev-vdW-DF2 its top was over 0.1 eV lower (about 14% of a typical barrier) in 24, and that much higher in 11. Only 10 of the lower ones were converged saddles that lead to the products, and those were at most 0.5 eV lower.", "As a test of the program alone, VASP made r²SCAN+rVV10 single points on the same structures for 1099 steps of smaller fragments without spin. Its barriers differed from our DFT code's by a mean 0.004 eV (0.6% of their mean size), and by at most 0.03."], "outcome": "The top is a saddle that was converged on DFT's forces, with a negative curvature along its mode. DFT relaxations from its two sides gave the structures before and after it. Those could stop at 0.05 eV/Å, so either may be a shelf and no true minimum.", "top_above_the_reactants_eV": {"rev-vdW-DF2": 0.0, "r²SCAN+rVV10": 0.0, "optB88-vdW": 0.01, "RPBE": -0.01, "range": "0.02 eV, of values near zero (0.01 eV without RPBE)"}, "top_above_the_free_molecule_eV": {"rev-vdW-DF2": -1.92, "r²SCAN+rVV10": -2.12, "optB88-vdW": -1.85, "RPBE": -1.43, "range": "0.69 eV, 38% of their mean size (0.27 eV without RPBE)", "signs": "agree"}, "reaction_energy_eV": {"rev-vdW-DF2": -0.38, "r²SCAN+rVV10": -0.4, "optB88-vdW": -0.39, "RPBE": -0.39, "range": "0.02 eV, 5% of their mean size (0.02 eV without RPBE)", "signs": "agree"}, "rates": {"about": "By transition-state theory, at kT/h over the highest in free energy of the top and the two sides, with no tunnelling, diffusion or count of equivalent paths. Where two fragments meet, a constant is per site, and is to be multiplied by both coverages. The adsorbate's atoms vibrate harmonically on a rigid slab, with imaginary modes and those under 50 cm⁻¹ raised to that, which understates the entropy of what is loosely bound.", "°C": [200, 300, 400], "forward": {"rev-vdW-DF2_zero_point_change_to_the_top_eV": -0.03, "rev-vdW-DF2_prefactor_over_the_top_at_300_°C_per_s": "5.2e+12", "log10_rate_constant_per_s": {"rev-vdW-DF2": [13.0, 13.0, 13.0], "r²SCAN+rVV10": [13.0, 13.0, 13.0], "optB88-vdW": [12.9, 12.9, 12.9], "RPBE": [13.0, 13.0, 13.0], "range": [0.1, 0.1, 0.1], "range_without_RPBE": [0.1, 0.1, 0.1]}}, "backward": {"rev-vdW-DF2_zero_point_change_to_the_top_eV": -0.04, "rev-vdW-DF2_prefactor_over_the_top_at_300_°C_per_s": "8.7e+12", "log10_rate_constant_per_s": {"rev-vdW-DF2": [9.3, 10.0, 10.4], "r²SCAN+rVV10": [9.0, 9.8, 10.3], "optB88-vdW": [9.1, 9.8, 10.3], "RPBE": [9.2, 9.9, 10.4], "range": [0.3, 0.2, 0.1], "range_without_RPBE": [0.3, 0.2, 0.1]}}, "from_the_gas": {"about": "Of an ideal gas that is trapped at every collision, and then either leaves or takes this step, on 15 sites a nm².", "collisions_per_site_and_s_at_10_Pa": [15000.0, 13000.0, 12000.0], "log10_chance_per_collision": {"rev-vdW-DF2": [0.0, 0.0, 0.0], "r²SCAN+rVV10": [0.0, 0.0, 0.0], "optB88-vdW": [0.0, 0.0, 0.0], "RPBE": [0.0, 0.0, 0.0], "range": [0.0, 0.0, 0.0], "range_without_RPBE": [0.0, 0.0, 0.0]}}}, "in_rev-vdW-DF2": {"apart": {"AlH3*": "Al to 2 Al and 1 Sc; H to 1 Sc; H to 1 Al and 1 Sc", "AlH2*": "Al to 2 Al and 1 Sc; H to 1 Sc", "H*": "H to 2 Al and 1 Sc"}, "along_the_path": {"before": {"eV_against_the_top_on_the_structures_mesh": 0.0, "parting_Al1–H2_Å": 1.91, "bonded": "Al to 2 Al and 1 Sc; H to 1 Al and 1 Sc; H to 1 Sc"}, "top": {"eV_against_the_top_on_the_structures_mesh": 0.0, "parting_Al1–H2_Å": 2.13, "bonded": "Al to 2 Al and 1 Sc; H to 2 Al and 1 Sc; H to 1 Sc"}, "after": {"eV_against_the_top_on_the_structures_mesh": -0.01, "parting_Al1–H2_Å": 2.43, "bonded": "Al to 2 Al and 1 Sc; H to 1 Al and 1 Sc; H to 1 Sc"}}, "at_the_top": {"bonds_to_the_slab_Å": {"Al1–Al(s)": [2.66, 2.87], "Al1–Sc(s)": [2.69], "H2–Al(s)": [1.96, 2.0], "H2–Sc(s)": [2.05], "H4–Sc(s)": [2.05]}, "own_bonds_Å": {"Al1–H3": 1.58, "Al1–H4": 1.68}, "bader_charge_e": -1.04, "bader_charges_e": {"Al1": 1.26, "H2": -0.89, "H3": -0.69, "H4": -0.73}, "work_function_eV": {"clean": 4.43, "with_it": 4.48}, "d_band_centre_of_the_bonded_atoms_when_clean_eV": 1.95, "largest_move_of_a_slab_atom_Å": 0.15, "wavenumbers_cm-1": "62i 106 185 267 387 422 481 853 1041 1080 1458 1893", "structure_Å": "Al1 0.00 0.00 2.04; H2 -0.23 1.79 0.91; H3 -0.72 -0.08 3.45; H4 1.49 0.77 1.93; Sc(s) 1.33 0.94 -0.11; Al(s) -1.63 0.91 -0.14; Al(s) -0.08 -1.66 -0.03; Al(s) -0.05 3.52 -0.09"}}, "notes": ["No barrier was sought between the gas and its adsorbed state."], "run_times": ["a search for a fragment's poses with the learned potential PET-MAD (68 atoms): 111 s on 16 vCPUs (AMD EPYC).", "a search for a step's saddles with the learned potential PET-MAD (68 atoms): 577 s on 16 vCPUs (AMD EPYC).", "rev-vdW-DF2 search for a saddle and its ends in our DFT code, with the learned potential PET-MAD choosing the steps, 2 runs (68 atoms): 238 to 468 s each on 16 vCPUs (AMD EPYC).", "rev-vdW-DF2 relaxation of a slab in our DFT code (64 atoms): 17 s on 16 vCPUs (AMD EPYC).", "rev-vdW-DF2 single point on a slab in our DFT code, with a search for lower electronic states, 3 runs (64 to 68 atoms): 14 to 206 s each on 16 vCPUs (AMD EPYC).", "r²SCAN+rVV10 single point on a slab in our DFT code, with a search for lower electronic states, 2 runs (64 to 68 atoms): 59 to 92 s each on 16 vCPUs (AMD EPYC).", "optB88-vdW single point on a slab in our DFT code, with a search for lower electronic states, 2 runs (64 to 68 atoms): 23 to 34 s each on 16 vCPUs (AMD EPYC).", "RPBE single point on a slab in our DFT code, with a search for lower electronic states, 2 runs (64 to 68 atoms): 12 to 28 s each on 16 vCPUs (AMD EPYC).", "searches for saddles and their ends with a learned potential, and not DFT (68 atoms): 16 s on one shared H100.", "rev-vdW-DF2 force constants of an adsorbate by finite differences in our DFT code (68 atoms): 236 s on 16 vCPUs (AMD EPYC)."]}